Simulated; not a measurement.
{"formula": "BaMg2MnH8", "space_group": "P-3m1", "property": "magnetic ground state among collinear orders", "method": {"name": "r²SCAN", "program": "dft", "known_error": "On insulators without a U in our tests, it told rightly whether a magnet has a net moment or is an antiferromagnet in 124 of 135, missed measured ordered moments by 0.4 μB on average, and gave an order to 9 of 22 that really have none. Its competing phases and elements may have used any of our builds. Put on one zero, their energies agreed within 0.13 meV per atom in nine of ten, but about one magnetic run in fifty ended in another state."}, "notes": ["The moments are spins alone, and a site's is that within a sphere whose radius is about 0.4 of its atom's shortest bond.", "The nearest spins form triangles, whose three spins can't all be opposed. So a non-collinear order, which this search leaves out, may be lower."], "caution": "Some of these results are doubtful; see the notes after them.", "structure": {"cell": {"a": 4.636, "c": 6.826}, "sites": [["Ba", "1a", 0, 0, 0], ["Mg", "2d", "1/3", "2/3", 0.3881], ["Mn", "1b", 0, 0, 0.5], ["H", "2d", "1/3", "2/3", 0.108], ["H", "6i", 0.1669, 0.8331, 0.6326]], "relaxed_in": "r²SCAN", "starting_structure": "a calculated one, made by putting other elements into a structure from the Materials Project or the Crystallography Open Database and relaxing it with the learned potential PET-OMat"}, "values": {"magnetic_order": "antiferromagnetic", "kind_of_order_is_decided_in_this_method": true, "net_moment_μB_per_formula_unit": 0.0, "site_moments_μB": {"Mn": [0.78, -0.78]}, "list_of_orders": [{"order": "the ground state's order (spins opposed in 2/3 of the Mn–Mn pairs at 4.64 Å and all at 6.83 Å)", "energy_meV_per_magnetic_atom": -4.2}, {"order": "spins opposed in none of the Mn–Mn pairs at 4.64 Å and all at 6.83 Å", "energy_meV_per_magnetic_atom": -3.3}, {"order": "spins opposed in 2/3 of the Mn–Mn pairs at 4.64 Å and none at 6.83 Å", "energy_meV_per_magnetic_atom": -0.6}, {"order": "parallel spins", "energy_meV_per_magnetic_atom": 0}]}, "ground_state": {"method": "r²SCAN", "program": "dft", "energy_above_hull_meV_per_atom": 0}, "notes_on_the_results": {"notes": ["By their coarse meshes of k-points, the list's energies can be several meV off.", "Spins are opposed in 2/3 of the Mn–Mn pairs at 4.64 Å. The spins form alternating (011) layers, 3.5 Å apart.", "This is the lowest state found from five collinear starts. The list's distances and energies, per Mn, are from rougher runs with fewer k-points, on the structure relaxed from parallel spins. With the full k-points, and relaxed only where that promised a gain, this state lies 4.2 meV per Mn below parallel spins. Relaxing this order promised next to no gain, so its structure is the one to which the parallel start relaxed. The list leaves out the state without moments, which lies at +636.", "Without a U, the gap in r²SCAN of a compound with moments on an open d shell can be several times too narrow."]}}